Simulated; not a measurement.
{"formula": "RhPd6Au", "space_group": "P4/mmm", "property": "magnetic ground state among collinear orders", "method": {"name": "r²SCAN", "program": "dft", "known_error": "On metals with no moment on V to Ni or in an f shell in our tests, it told rightly whether a magnet has a net moment or is an antiferromagnet in 4 of 7, gave moments to 7 of 18 that have no magnetic order, and made weak magnets' moments several times too large. Its competing phases and elements may have used any of our builds. Put on one zero, their energies agreed within 0.13 meV per atom in nine of ten, but about one magnetic run in fifty ended in another state."}, "notes": ["The moments are spins alone, and a site's is that within a sphere whose radius is about 0.4 of its atom's shortest bond.", "A label such as Pd1 counts that element's sites, in the structure's order.", "The values with spin–orbit coupling rest on a further run, with no atom moved and the spins started along c. All the others leave it out.", "The magnetic orders were compared without spin–orbit coupling, which is strong on Rh, and can change which is lowest.", "r²SCAN can give a metal moments that are too large, or that the real one lacks, and can choose the wrong order."], "caution": "Some of these results are doubtful; see the notes after them.", "structure": {"cell": {"a": 3.925, "c": 7.886}, "sites": [["Rh", "1a", 0, 0, 0], ["Pd", "1c", 0.5, 0.5, 0], ["Pd", "1d", 0.5, 0.5, 0.5], ["Pd", "4i", 0, 0.5, 0.2424], ["Au", "1b", 0, 0, 0.5]], "relaxed_in": "r²SCAN", "starting_structure": "a calculated one from the Alexandria database"}, "values": {"magnetic_order": "ferromagnetic", "kind_of_order_is_decided_in_this_method": true, "net_moment_μB_per_formula_unit": 3.62, "magnetisation_T": 0.35, "site_moments_μB": {"Rh": 1.37, "Pd1": 0.49, "Pd2": 0.28, "Pd3": 0.4, "Au": 0.05}, "spin_polarisation_at_fermi_level_percent": -76, "with_spin_orbit": {"sizes_of_spin_moments_μB": {"Rh": 1.35, "Pd": {"from": 0.3, "to": 0.49}}, "net_spin_moment_μB_per_formula_unit": 3.63}, "without_it_on_the_same_k_points": {"sizes_of_spin_moments_μB": {"Rh": 1.38, "Pd": {"from": 0.31, "to": 0.5}}, "net_spin_moment_μB_per_formula_unit": 3.75}, "list_of_orders": [{"order": "parallel spins", "energy_meV_per_magnetic_atom": 0}, {"order": "spins opposed in none of the Rh–Rh pairs at 3.92 Å and half at 7.89 Å", "energy_meV_per_magnetic_atom": 8.4}, {"order": "spins opposed in none of the Rh–Rh pairs at 3.92 Å and all at 7.89 Å", "energy_meV_per_magnetic_atom": 36}, {"order": "spins opposed in all of the Rh–Rh pairs at 3.92 Å and none at 7.89 Å (1.0 μB on Rh and no moment on Pd)", "energy_meV_per_magnetic_atom": 165}]}, "ground_state": {"method": "r²SCAN", "program": "dft", "energy_above_hull_meV_per_atom": 29}, "notes_on_the_results": {"notes": ["By their coarse meshes of k-points, the list's energies can be several meV off.", "The polarisation is averaged over about 0.1 eV, and is negative since it favours the minority spin.", "This is the lowest state found from 13 collinear starts. The list's distances and energies, per Rh, are from rougher runs with fewer k-points, on the structure relaxed from parallel spins. With the two compared states relaxed and with the full k-points, the best other state of short period (spins opposed in none of the pairs at 3.92 Å and all at 7.89 Å) lies 47 meV per Rh higher. An order that turns over less often, as with two layers up and two down, or unevenly, as with one spin in four, lies closer to parallel spins, at +22 meV per Rh with the full k-points, but isn't counted as the best other state. The list leaves out further states, from +167 up."]}}